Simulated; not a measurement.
{"formula": "Sr2RuO4", "space_group": "I4/mmm", "property": "sound speeds, the Debye temperature, and rough estimates of the thermal conductivity", "method": {"name": "Christoffel's equation for sound, starting from the crystal as relaxed in optB88-vdW", "program": "VASP 6.6.1", "in_general": "The elastic constants, from strained cells in the ground state's own method, give the speeds and the Debye temperature. Cahill's model gives the conductivity of a glass, and Slack's formula a rough one for the crystal, with no scattering calculated and the anharmonicity guessed from Poisson's ratio. In our test on 51 measured crystals, with r²SCAN's elastic constants, Slack's was typically off by a factor of 2.6, either way. The ground state's own program gives the stresses. Our own scripts fit the elastic constants to them, and apply the published formulas.", "caveats": ["The ground state's runs didn't search the filling of the open d or f shell, so a state of lower energy, perhaps with a gap, may have been missed."]}, "structure": {"cell": {"a": 3.873, "c": 12.84}, "sites": [["Sr", "4e", 0, 0, 0.3525], ["Ru", "2a", 0, 0, 0], ["O", "4c", 0, 0.5, 0], ["O", "4e", 0, 0, 0.163]], "relaxed_in": "optB88-vdW", "starting_structure": "a measured one from the Crystallography Open Database"}, "values": {"longitudinal_sound_speed_of_a_polycrystal_in_km/s": null, "shear_sound_speed_of_a_polycrystal_in_km/s": null, "Debye_mean_of_the_sound_speeds_in_km/s": null, "highest_sound_speed_in_any_direction_in_km/s": null, "lowest_sound_speed_in_any_direction_in_km/s": null, "acoustic_impedance_of_a_polycrystal_in_MRayl": null, "Debye_temperature_from_the_elastic_constants_in_K": null, "least_lattice_thermal_conductivity_at_300_K_by_Cahill's_model_in_W/(m_K)": null, "lattice_thermal_conductivity_at_300_K_by_Slack's_formula_in_W/(m_K)": null}, "notes_on_the_results": {"notes": ["Sound, from the elastic constants by VASP's optB88-vdW: not settled, since a strained cell's calculation failed."]}, "run_times": {"this_calculation": ["The learned potential PET-OMat, finite-difference Hessian to precondition DFT's relaxation, 6 runs (28 atoms): 12 to 13 s each on 4 vCPUs (AMD EPYC), summing to 76 s.", "VASP, optB88-vdW relaxation in a fixed cell for the elastic constants, unfinished (28 atoms, 12×12×12 k-mesh, spin-polarised): 32 s on 32 vCPUs (AMD EPYC).", "Together these used 22 vCPU-minutes."]}}